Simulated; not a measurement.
{"material": "amorphous Zr₈₁Al₁₃La₆ oxide", "family": "amorphous high-κ oxides", "design": {"base": "Zr", "second": "Al", "second_percent": 13, "third": "La", "third_percent": 6, "fourth": null, "fourth_percent": 0, "nitrogen": 0}, "nominal_atomic_percent": {"Al": 4.48, "La": 2.07, "O": 65.58, "Zr": 27.88}, "method": "One cell of this glass, which learned potentials quenched from the melt and DFT then relaxed. One cell's values scatter about the glass's. Springs kept the hot anions from pairing. So fast a quench leaves more disorder than a real glass has, and the composition may really crystallise or unmix. VASP then calculated the cells in r²SCAN+rVV10 at one k-point, without spin. A cell counts as relaxed if no force is over 0.15 eV/Å. A learned potential proposes how the ions follow a strain or a field, and directions in which it slides are pinned. That can leave one cell's modulus a fifth too high. The moduli are Voigt's averages, an upper bound. Neighbours are counted within 1.32 times the cation's usual distance to its three nearest anions, and their means are over the cations. The mean bond length averages each kind of bond's median. The formation energy is from the elements' crystals and molecules, whose runs had their own cutoff and k-meshes, with no correction. The electrons' responses are plain r²SCAN's. The spectrum is of independent electrons on a finer mesh, with the empty bands raised by HSE06's shift. Tauc's line is fitted where α is 30,000 to 200,000 per cm, and no gap is given where it ends well below the cells' lowest transitions. The index is at 633 nm, from ε∞ in a finite field, with that spectrum's dispersion.", "check_against_measurements": {"summary": "Against measurements on dense films and bulk glasses of oxides and oxynitrides, this method's mean error, and its root-mean-square error in a change, were: density 1% low and 5% (45 cases); Young's modulus 18% low and 21% (29 cases); index 1% high and 3% (34 cases); dielectric constant κ 3% low and 37% (76 cases); Tauc gap 13% low and 23% (31 cases, and 1 with no value). Over amorphous materials of all sorts, they were 1% high and 2% for 50 bond lengths, and 1% high and 13% for 53 coordination numbers. No formation energy or thermal conductivity was compared.", "properties": {"density": {"bar": "met", "least_change_taken_as_resolved": "12%"}, "Young's modulus": {"bar": "missed, with an error in a change of 21% (23% among films), against a bar of 11% and 64% for predicting no change", "least_change_taken_as_resolved": "26%"}, "refractive index": {"bar": "missed, with an error in a change of 4.1% among films, against a bar of 3.5% and 19% for predicting no change", "least_change_taken_as_resolved": "7%"}, "dielectric constant κ": {"bar": "missed, with an error in a change of 37% (45% among films), against a bar of 15% and 90% for predicting no change", "least_change_taken_as_resolved": "57%"}, "Tauc gap": {"bar": "missed, with an error in a change of 23%, against a bar of 9% and 39% for predicting no change", "least_change_taken_as_resolved": "26%"}, "mean bond length": {"bar": "missed, with an error in a change of 2.7% among films, against a bar of 2% and 22% for predicting no change", "least_change_taken_as_resolved": "4%"}, "mean coordination number": {"bar": "missed, with an error in a change of 13% (15% among films), against a bar of 10% and 69% for predicting no change", "least_change_taken_as_resolved": "17%"}}}, "known_limit": "In the comparison with measurements, five of nine films with much La or Zr had a calculated κ of 1.6 to 1.8 times the measured one, though two of LaLuO₃ had a third too little. So a rise in κ that comes from adding either may not be real.", "atoms_in_the_cell": {"Al": 4, "La": 2, "O": 65, "Zr": 28}, "density_g_per_cm3": 5.325, "youngs_modulus_gpa": 139.734, "mean_coordination": 6.324, "mean_bond_length_angstrom": 2.143, "formation_energy_ev_per_atom": -3.635, "static_dielectric_constant": 20.446, "refractive_index": 2.129, "tauc_gap_ev": 5.199, "bulk_modulus_gpa": 123.088, "shear_modulus_gpa": 53.301, "electronic_dielectric_constant": 4.388, "hse06_gap_between_levels_at_gamma_ev": 5.362, "failures": [], "structure_from_the_learned_potential": {"cubic_cell_side_angstrom": 10.753, "positions_angstrom": {"Al": [[0.475, 0.451, 10.236], [2.673, 9.615, 1.227], [7.165, 9.543, 7.522], [5.8, 4.782, 3.397]], "La": [[1.39, 7.146, 6.367], [5.125, 7.687, 5.641]], "O": [[2.502, 7.944, 1.761], [2.589, 2.979, 1.817], [6.385, 5.2, 7.809], [8.55, 4.014, 7.709], [9.915, 10.276, 9.369], [6.748, 10.0, 9.157], [1.467, 9.786, 10.674], [8.973, 7.135, 2.436], [5.412, 4.447, 10.181], [5.06, 8.289, 3.022], [5.468, 2.984, 3.292], [4.667, 7.937, 7.984], [7.568, 4.63, 3.937], [10.725, 3.925, 4.106], [7.481, 7.834, 7.138], [8.782, 7.801, 9.719], [0.809, 9.479, 3.045], [7.057, 8.233, 1.046], [0.223, 9.547, 5.644], [3.429, 1.925, 9.775], [2.731, 5.32, 0.945], [3.997, 10.688, 8.355], [1.797, 3.365, 6.986], [10.398, 7.284, 4.506], [1.738, 0.75, 6.302], [1.413, 9.485, 8.096], [8.743, 9.872, 3.808], [2.891, 0.008, 2.49], [4.071, 9.745, 0.111], [2.7, 3.059, 4.324], [8.822, 1.859, 2.529], [10.748, 1.266, 0.938], [8.779, 5.804, 5.905], [4.381, 7.135, 10.382], [0.666, 1.089, 3.938], [7.42, 3.059, 0.639], [10.1, 7.767, 7.487], [9.689, 9.472, 1.224], [0.896, 1.438, 8.81], [6.139, 1.929, 8.94], [2.935, 8.583, 5.328], [3.595, 5.906, 7.012], [5.413, 5.019, 5.211], [6.955, 0.141, 0.94], [3.8, 0.672, 4.721], [1.925, 7.248, 8.984], [3.009, 4.629, 9.25], [5.967, 10.035, 6.331], [0.4, 3.802, 10.424], [0.239, 7.08, 0.218], [10.173, 2.024, 6.695], [7.065, 2.38, 5.774], [2.149, 5.458, 4.931], [8.154, 5.369, 9.898], [7.217, 7.993, 4.507], [9.148, 4.754, 1.739], [0.602, 5.883, 2.588], [4.348, 2.467, 6.669], [6.193, 0.357, 3.546], [4.91, 1.827, 1.066], [4.068, 5.432, 3.069], [10.713, 5.383, 8.387], [9.072, 2.484, 9.635], [8.701, 10.137, 6.83], [6.206, 5.743, 1.885]], "Zr": [[5.646, 1.029, 5.516], [3.742, 3.537, 0.136], [9.475, 5.499, 3.773], [3.332, 8.882, 9.089], [3.519, 4.27, 5.903], [2.049, 10.205, 4.591], [9.001, 8.482, 5.482], [2.122, 4.705, 2.997], [9.534, 3.0, 0.828], [10.653, 0.012, 7.238], [2.883, 1.606, 7.826], [10.447, 3.32, 8.383], [0.17, 7.798, 2.183], [7.261, 4.321, 5.985], [1.36, 5.562, 10.137], [3.729, 1.751, 2.93], [4.291, 6.957, 1.651], [0.789, 2.557, 5.278], [7.905, 6.251, 0.945], [4.64, 5.904, 8.788], [5.24, 0.59, 10.069], [6.88, 9.173, 2.915], [8.13, 9.525, 10.605], [0.11, 8.368, 9.362], [6.829, 1.842, 2.148], [8.673, 6.28, 8.038], [10.083, 0.183, 2.692], [7.174, 3.551, 9.332]]}}, "structure_relaxed_by_dft": {"cubic_cell_side_angstrom": 10.747, "positions_angstrom": {"Al": [[0.47, 0.449, 10.232], [2.669, 9.616, 1.225], [7.151, 9.514, 7.53], [5.777, 4.797, 3.407]], "La": [[1.391, 7.135, 6.364], [5.116, 7.66, 5.624]], "O": [[2.487, 7.944, 1.743], [2.603, 2.978, 1.827], [6.384, 5.186, 7.782], [8.564, 4.017, 7.688], [9.909, 10.276, 9.364], [6.743, 9.987, 9.165], [1.474, 9.788, 10.66], [8.977, 7.113, 2.423], [5.426, 4.437, 10.165], [5.041, 8.317, 3.008], [5.444, 3.025, 3.245], [4.668, 7.941, 7.972], [7.549, 4.65, 3.929], [10.69, 3.875, 4.061], [7.469, 7.813, 7.135], [8.778, 7.801, 9.705], [0.821, 9.481, 3.036], [7.064, 8.222, 1.063], [0.21, 9.557, 5.623], [3.437, 1.923, 9.774], [2.777, 5.326, 0.967], [3.999, 10.686, 8.346], [1.782, 3.361, 7.012], [10.414, 7.29, 4.469], [1.728, 0.755, 6.296], [1.417, 9.484, 8.078], [8.731, 9.879, 3.79], [2.91, 10.742, 2.5], [4.069, 9.746, 0.11], [2.726, 3.051, 4.336], [8.821, 1.864, 2.526], [0.001, 1.266, 0.936], [8.803, 5.809, 5.886], [4.39, 7.132, 10.372], [0.69, 1.104, 3.915], [7.423, 3.036, 0.619], [10.097, 7.766, 7.472], [9.702, 9.46, 1.217], [0.89, 1.432, 8.812], [6.145, 1.918, 8.904], [2.925, 8.561, 5.307], [3.591, 5.918, 6.998], [5.408, 4.988, 5.223], [6.96, 0.114, 0.988], [3.792, 0.681, 4.741], [1.925, 7.246, 8.98], [3.023, 4.635, 9.261], [5.955, 10.008, 6.34], [0.423, 3.8, 10.432], [0.241, 7.082, 0.214], [10.165, 2.023, 6.679], [7.066, 2.367, 5.742], [2.061, 5.379, 4.974], [8.124, 5.377, 9.886], [7.209, 7.998, 4.49], [9.109, 4.744, 1.737], [0.602, 5.851, 2.555], [4.331, 2.468, 6.695], [6.148, 0.398, 3.562], [4.92, 1.806, 1.061], [4.043, 5.5, 3.154], [10.717, 5.388, 8.41], [9.088, 2.494, 9.622], [8.684, 10.112, 6.831], [6.16, 5.733, 1.885]], "Zr": [[5.625, 1.028, 5.573], [3.764, 3.534, 0.145], [9.485, 5.49, 3.763], [3.332, 8.881, 9.077], [3.51, 4.259, 5.923], [2.056, 10.2, 4.588], [8.999, 8.473, 5.459], [2.129, 4.698, 3.003], [9.541, 3.004, 0.827], [10.632, 0.013, 7.226], [2.858, 1.595, 7.84], [10.463, 3.325, 8.363], [0.171, 7.795, 2.187], [7.273, 4.311, 5.971], [1.37, 5.566, 10.156], [3.745, 1.741, 2.941], [4.28, 6.958, 1.656], [0.793, 2.56, 5.266], [7.875, 6.236, 0.948], [4.65, 5.905, 8.777], [5.241, 0.588, 10.059], [6.844, 9.216, 2.912], [8.129, 9.513, 10.613], [0.108, 8.359, 9.343], [6.831, 1.861, 2.156], [8.665, 6.279, 8.029], [10.088, 0.194, 2.687], [7.182, 3.54, 9.311]]}}, "run_times": ["melt and quench on the learned potential PET-MAD-S 1.6 (with VASP's single points, to correct its pressure), 6 runs (99 to 101 atoms): 8,147 to 8,741 s each on 4 vCPUs (AMD EPYC).", "r²SCAN+rVV10 relaxation in VASP, 6 runs (99 to 101 atoms): 379 to 1,532 s each on 16 vCPUs (AMD EPYC, Intel Xeon).", "r²SCAN response to a field in VASP, 4 runs (99 to 101 atoms): 1,450 to 3,609 s each on 16 vCPUs (AMD EPYC, Intel Xeon).", "r²SCAN+rVV10 force constants in VASP, 4 runs (99 to 101 atoms): 672 to 818 s each on 16 vCPUs (AMD EPYC, Intel Xeon).", "r²SCAN+rVV10 elastic constants in VASP, 6 runs (99 to 101 atoms): 832 to 1,576 s each on 16 vCPUs (AMD EPYC, Intel Xeon).", "HSE06 levels in VASP, 4 runs (99 to 101 atoms): 271 to 395 s each on 16 vCPUs (AMD EPYC, Intel Xeon).", "r²SCAN optical spectrum in VASP, 4 runs (99 to 101 atoms): 804 to 1,600 s each on 16 vCPUs (AMD EPYC, Intel Xeon)."]}